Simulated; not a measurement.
{"formula": "Ba2ScNbO6", "space_group": "Fm-3m", "property": "Seebeck coefficient against doping and temperature", "of": {"carriers": "holes"}, "method": {"name": "Boltzmann equation at a constant relaxation time, on r²SCAN's bands with spin–orbit coupling", "program": "The DFT code and BoltzTraP2 26.3.1", "known_error": "In our only tests with gaps over 1 eV in r²SCAN, on three oxides and TiCoSb, whose gaps reach 2.2 eV, it fell short of all 14 measured coefficients, typically by a third."}, "notes": ["BoltzTraP2 interpolated the bands from 97 k-points that symmetry leaves distinct, and misses further points near the edges by about 1 meV.", "Each mass is that of one parabolic band with as many holes and the same conductivity or Seebeck coefficient.", "While one sign of carrier conducts, the coefficient depends on how the relaxation time changes with energy, and not on its length. The second set of values has scattering in proportion to the density of states, which in doped crystals missed measurements by more, nearly always falling short, and sometimes had the wrong sign.", "Doping only moves the Fermi level in the static crystal's bands, which is crude at 10²¹ per cm³. Phonon drag and polarons are left out, and whether the crystal can be so doped or so heated isn't calculated.", "The remaining notes are on the crystal's structure and ground state.", "In a wide-gap oxide of Ti, V, Nb, Ta, Mo or W, the gap in r²SCAN is typically 0 to 15% below the measured edge of absorption, by our tests."], "caution": "Some of these results are doubtful; see the notes after them.", "values": {"net_doping_per_cm3": [1e+18, 1e+19, 1e+20, 1e+21], "seebeck_coefficient_microvolt_per_K": {"300 K": [746, 548, 352, 165], "600 K": [819, 621, 423, 226], "900 K": [853, 655, 456, 258]}, "seebeck_coefficient_with_scattering_by_density_of_states_microvolt_per_K": {"300 K": [685, 488, 296, 140], "600 K": [792, 594, 397, 208], "900 K": [831, 632, 434, 238]}, "conductivity_over_relaxation_time_1e18_per_ohm_m_s": {"300 K": [0.013, 0.13, 1.3, 13], "600 K": [0.013, 0.13, 1.3, 13], "900 K": [0.012, 0.12, 1.2, 12]}, "fermi_level_below_the_valence_band_top_eV": {"300 K": [-0.15, -0.09, -0.03, 0.04], "600 K": [-0.37, -0.25, -0.13, 0.01], "900 K": [-0.6, -0.42, -0.24, -0.05]}, "conductivity_mass_in_electron_masses": {"300 K": [2.1, 2.1, 2.1, 2.2], "600 K": [2.2, 2.2, 2.2, 2.2], "900 K": [2.3, 2.3, 2.3, 2.4]}, "seebeck_mass_in_electron_masses": {"300 K": [7.1, 7.1, 7.1, 7.0], "600 K": [6.2, 6.2, 6.2, 6.0], "900 K": [5.4, 5.4, 5.4, 5.2]}, "highest_power_factor_over_relaxation_time_1e10_W_per_m_K2_s": {"300 K": 36, "600 K": 65, "900 K": 79}, "doping_at_that_power_factor_per_cm3": {"300 K": 1e+21, "600 K": 1e+21, "900 K": 1e+21}, "seebeck_coefficient_at_that_power_factor_microvolt_per_K": {"300 K": 165, "600 K": 226, "900 K": 258}, "gap_of_these_bands_eV": 3.19}, "structure": {"cell": {"a": 8.238}, "sites": [["Ba", "8c", 0.25, 0.25, 0.25], ["Sc", "4a", 0, 0, 0], ["Nb", "4b", 0.5, 0.5, 0.5], ["O", "24e", 0.2571, 0, 0]], "relaxed_in": "r²SCAN", "starting_structure": "a calculated one from the Materials Project"}, "ground_state": {"method": "r²SCAN", "program": "dft", "energy_above_hull_meV_per_atom": 0, "magnetic_order": "none"}, "notes_on_the_results": {"notes": ["The bands have a gap of 3.19 eV, against a gap of 3.22 eV without spin–orbit coupling.", "Within 0.3 eV of their top, the valence bands have maxima at Γ (one valley, shared by 2 bands), at Γ (one valley, 0.02 eV lower) and at Γ (one valley, shared by 2 bands, 0.20 eV lower).", "The highest power factor is sought among the dopings of 10¹⁷ to 10²¹ per cm³ that give the coefficient the carriers' own sign, and leave the Fermi level within 0.5 eV of the gap. At 300, 600 and 900 K it is still rising at one of those limits."]}, "run_times": {"this_property": ["r²SCAN+SOC single point with band energies (10 atoms, 4×4×4 k-mesh, bands at 20 k-points): 15 s on 4 vCPUs (AMD EPYC).", "r²SCAN+SOC single point with band energies, 2 runs (10 atoms, 4×4×4 k-mesh): 9 s (bands at 59 k-points) and 11 s (bands at 38 k-points) on 16 vCPUs (AMD EPYC).", "BoltzTraP2, band interpolation and Boltzmann transport (10 atoms, 12 bands, 97 irreducible k-points): 7 s on 4 vCPUs (AMD EPYC).", "BoltzTraP2, band interpolation and search for valleys (10 atoms, 12 bands, 97 irreducible k-points): 3 s on 4 vCPUs (AMD EPYC).", "Together these used 7.0 vCPU-minutes."]}}